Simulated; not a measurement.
{"subject": "Segregation of Ru to the coincidence interface of Ir(111) with TiN(001)", "series": ["Guests at the coincidence interface of Ir(111) with TiN(001), in which the guest changes", "Ru at the interfaces of Ir (fcc), in which the other material or the faces that meet changes"], "method": "Plane-wave PAW r²SCAN, at a cutoff of 570 eV, with no spin–orbit coupling, zero-point energy or entropy. The periodic cell has 184 sites and one guest for every 1.02 nm² of the interface, 9.8 Å from its images. Its size is fixed, and its second interface, whose atoms are held, is 13.5 Å away across the Ir. The learned potential PET-MAD proposed forms at the interface from 47 starts. r²SCAN relaxed 16 of those forms, mostly the likeliest to be lowest. The perfect crystal, in a cell of 108 sites, was searched likewise. The starts had the guest both on sites and in holes, and an atom that it replaces goes to the perfect crystal. A guest beside a vacancy wasn't tried, and a large one may lie lower there. Nor was it tried on the sites of the TiN or inside that, where it may lie lower. Relaxations ran to 0.015 eV/Å, looser than the program's default, on 4 k-points with a Gaussian smearing of 0.25 eV. Each energy is a single point on 25 k-points, at a smearing of 0.15 eV, with a search for lower electronic states, extrapolated to no smearing. In those the program solves a few k-points and interpolates to the rest, which isn't its default, and the search's trials take a coarser mesh. The other cells' meshes are about as dense. The other methods are such single points on r²SCAN's lowest structures, scaled to their own volume of Ir: PBEsol (480 eV, lengths × 0.9959) and RPBE (480 eV, lengths × 1.011). Neighbours are an element's atoms up to 1.25 times as far as its nearest. A segregation energy is a form's energy less that of the guest's lowest form in the perfect crystal, so a negative one means that the interface binds it. Whether the guest would dissolve or precipitate isn't tested.", "known_errors": "In our tests on 6 cases at interfaces, twice the area moved the lowest segregation energy by 0.04 eV on average (8% of the mean size, and at most 0.11 eV), and the change in the work of separation by 0.07 eV on average (8% of the mean size, and at most 0.18 eV). Harder searches on other potentials found a form over 0.05 eV lower, in the bulk or at the interface, in none of 20 random cases, and on the faces in 4 of 20. None of those tests had a compound wire or SiO2. ", "lab_check": "Too few measurements could be compared to pass or fail our segregation energies at interfaces. Against the only one, a loosely measured enthalpy at Al's interface with Al₂O₃, r²SCAN bound the guest too weakly, by 57% of the measured size.", "clean_interface": {"method": "r²SCAN", "surface_cells_of_wire_and_partner": [16, 11], "angle_between_their_shortest_lattice_vectors_deg": 4.3, "wire_strain_percent": 0, "partner_principal_strains_percent": [3.6, 0.3], "wire_thickness_A": 13.5, "partner_thickness_A": 8.8, "wire_atoms_in_a_full_layer": 16, "wire_atoms_added_at_the_interface": 0, "wires_outer_layers": [{"atoms": 16, "spacing_from_the_partners_first_layer_A": 2.41}], "pairs_across_the_interface": {"Ir-N": {"shortest_A": 2.13, "within_2.54_A": {"pairs_per_nm2": 3.9, "mean_A": 2.17}}, "Ir-Ti": {"shortest_A": 2.52, "within_3.61_A": {"pairs_per_nm2": 42.0, "mean_A": 2.97}}}, "work_of_separation_J_m2": 2.15, "work_of_parting_one_layer_within_the_wire_J_m2": 4.03, "found_by": "learned potentials' searches over translations and the number of the wire's atoms, with the lowest forms relaxed in r²SCAN. The orientation and termination were chosen, and the interface was kept sharp."}, "in_the_perfect_crystal": [{"form": "in place of Ir", "r²SCAN": {"site_without_the_guest": {"neighbours": "12 Ir at a mean 2.72 Å", "Voronoi_volume_A3": 14.2}, "guest_to_neighbours_A": {"Ir": [2.71, 2.71, 2.71, 2.71, 2.71, 2.71, 2.71, 2.71, 2.71, 2.71, 2.71, 2.71]}, "guest_Voronoi_volume_A3": 14.0, "largest_move_of_the_host_A": 0.01, "guest_Bader_charge_e": 0.38}}], "at_the_interface": [{"form": "in place of Ir, 3.5 Å from the plane (the tightest site)", "such_places_per_nm2": 0.98, "r²SCAN": {"site_without_the_guest": {"neighbours": "12 Ir at a mean 2.71 Å", "Voronoi_volume_A3": 14.1}, "guest_to_neighbours_A": {"Ir": [2.65, 2.68, 2.68, 2.68, 2.69, 2.7, 2.71, 2.71, 2.71, 2.73, 2.73, 2.74]}, "guest_Voronoi_volume_A3": 13.9, "largest_move_of_the_host_A": 0.02, "guest_Bader_charge_e": 0.39, "segregation_energy_eV": 0.01}}, {"form": "in place of Ir, 3.4 Å from the plane", "such_places_per_nm2": 0.98, "r²SCAN": {"site_without_the_guest": {"neighbours": "12 Ir at a mean 2.73 Å", "Voronoi_volume_A3": 14.3}, "guest_to_neighbours_A": {"Ir": [2.66, 2.69, 2.69, 2.7, 2.71, 2.71, 2.71, 2.71, 2.71, 2.72, 2.72, 2.87]}, "guest_Voronoi_volume_A3": 14.2, "largest_move_of_the_host_A": 0.03, "guest_Bader_charge_e": 0.4, "segregation_energy_eV": 0.02}}, {"form": "in place of Ir, 3.5 Å from the plane", "such_places_per_nm2": 0.98, "r²SCAN": {"site_without_the_guest": {"neighbours": "12 Ir at a mean 2.71 Å", "Voronoi_volume_A3": 14.1}, "guest_to_neighbours_A": {"Ir": [2.66, 2.67, 2.67, 2.68, 2.69, 2.7, 2.7, 2.72, 2.72, 2.72, 2.72, 2.73]}, "guest_Voronoi_volume_A3": 13.9, "largest_move_of_the_host_A": 0.02, "guest_Bader_charge_e": 0.39, "segregation_energy_eV": 0.02}}, {"form": "in place of Ir, 3.5 Å from the plane", "such_places_per_nm2": 0.98, "r²SCAN": {"site_without_the_guest": {"neighbours": "12 Ir at a mean 2.71 Å", "Voronoi_volume_A3": 14.1}, "guest_to_neighbours_A": {"Ir": [2.65, 2.67, 2.67, 2.68, 2.68, 2.69, 2.69, 2.7, 2.72, 2.72, 2.74, 2.76]}, "guest_Voronoi_volume_A3": 13.9, "largest_move_of_the_host_A": 0.02, "guest_Bader_charge_e": 0.39, "segregation_energy_eV": 0.02}}, {"form": "in place of Ir, 3.5 Å from the plane", "such_places_per_nm2": 0.98, "r²SCAN": {"site_without_the_guest": {"neighbours": "12 Ir at a mean 2.71 Å", "Voronoi_volume_A3": 14.1}, "guest_to_neighbours_A": {"Ir": [2.65, 2.68, 2.68, 2.69, 2.69, 2.69, 2.7, 2.7, 2.71, 2.71, 2.73, 2.75]}, "guest_Voronoi_volume_A3": 13.9, "largest_move_of_the_host_A": 0.02, "guest_Bader_charge_e": 0.39, "segregation_energy_eV": 0.03}}, {"form": "in place of Ir, 3.5 Å from the plane", "such_places_per_nm2": 0.98, "r²SCAN": {"site_without_the_guest": {"neighbours": "12 Ir at a mean 2.71 Å", "Voronoi_volume_A3": 14.1}, "guest_to_neighbours_A": {"Ir": [2.66, 2.67, 2.68, 2.69, 2.69, 2.7, 2.71, 2.71, 2.72, 2.72, 2.72, 2.73]}, "guest_Voronoi_volume_A3": 13.9, "largest_move_of_the_host_A": 0.02, "guest_Bader_charge_e": 0.39, "segregation_energy_eV": 0.03}}, {"form": "in place of Ir, 3.3 Å from the plane (the roomiest site)", "such_places_per_nm2": 0.98, "r²SCAN": {"site_without_the_guest": {"neighbours": "12 Ir at a mean 2.76 Å", "Voronoi_volume_A3": 14.8}, "guest_to_neighbours_A": {"Ir": [2.64, 2.67, 2.67, 2.71, 2.72, 2.73, 2.74, 2.76, 2.76, 2.77, 2.86, 2.87]}, "guest_Voronoi_volume_A3": 14.6, "largest_move_of_the_host_A": 0.04, "guest_Bader_charge_e": 0.38, "segregation_energy_eV": 0.06}}], "lowest_form": {"segregation_energy_eV": {"r²SCAN": 0.01, "PBEsol": 0.0, "RPBE": 0.0}, "agreement": "In r²SCAN, PBEsol and RPBE the value is within 0.05 eV of zero."}, "cohesion": {"method": "The cell is parted between its two materials by 13 Å of vacuum, with a dipole correction, and relaxed. The change in the work of separation is the guest's energy on the faces less that in its lowest form at the interface (Rice and Wang's measure), so a positive one strengthens it and a negative one embrittles it. This is ideal brittle parting, with no plasticity, and it matters only as far as the guest gathers there. r²SCAN relaxed 4 of the potential's forms on the faces. The two materials stay joined at the cell's second interface.", "lab_check": "This sort missed its lab check, of the sign of a guest's effect on adhesion. With the guest in the lowest form that counted on either face, r²SCAN (in some cases r²SCAN+rVV10) had the right sign in 12 of 13 cases where it lowers a measured adhesion, and in 6 of 11 where it raises one (3 of 11 before we found values on oxides' faces unsound, and stopped counting them). With the guest kept on the wire's face those were 9 of 13 and 9 of 11. Most of the measurements are loose, and a bare face can be far more reactive than a real one.", "with_the_guest_on_the_face_of_the_wire": {"form": "in place of Ir, 2.2 Å beneath the outermost plane of the face of Ir", "r²SCAN": {"site_without_the_guest": {"neighbours": "12 Ir at a mean 2.71 Å", "Voronoi_volume_A3": 14.0}, "guest_to_neighbours_A": {"Ir": [2.65, 2.66, 2.66, 2.7, 2.71, 2.71, 2.71, 2.71, 2.71, 2.71, 2.71, 2.71]}, "guest_Voronoi_volume_A3": 13.8, "largest_move_of_the_host_A": 0.02, "guest_Bader_charge_e": 0.44, "change_in_work_function_eV": -0.01, "segregation_energy_eV": -0.1}, "change_in_work_of_separation_eV_per_guest": {"r²SCAN": -0.11, "PBEsol": -0.08, "RPBE": -0.09}, "at_this_coverage": {"r²SCAN": {"J_m2": -0.02, "percent_of_the_clean_work": -0.8}}, "agreement": "The methods agree on the sign. In r²SCAN, PBEsol and RPBE it lowers the work of separation of the interface. They span 0.03 eV, or 27% of the largest."}, "with_the_guest_on_the_face_of_the_other_material": {"form": "added, 1.6 Å beyond the outermost plane of the face of TiN", "r²SCAN": {"guest_to_neighbours_A": {"N": [1.92], "Ti": [2.25, 2.74]}, "largest_move_of_the_host_A": 0.21, "guest_Bader_charge_e": -0.41, "change_in_work_function_eV": 0.14, "segregation_energy_eV": 3.13}, "change_in_work_of_separation_eV_per_guest": {"r²SCAN": 3.12, "PBEsol": 3.47, "RPBE": 2.96}, "at_this_coverage": {"r²SCAN": {"J_m2": 0.49, "percent_of_the_clean_work": 22.7}}, "agreement": "The methods agree on the sign. In r²SCAN, PBEsol and RPBE it raises the work of this parting, which isn't the easiest. They span 0.51 eV, or 15% of the largest."}}, "structure": {"about": "The lowest form at the interface, relaxed in r²SCAN, in Å, from the guest outwards. The interface is normal to z.", "cell": [[-2.719, 9.418, 0.0], [-10.875, 0.0, 0.0], [0.257, 1.397, 22.301]], "atoms": "Ru 0.00 0.00 0.00; Ir 1.38 0.78 -2.13; Ir -0.07 1.52 2.20; Ir -1.35 -0.80 2.17; Ir 0.02 -1.56 -2.18; Ir -1.34 0.78 -2.19; Ir -1.35 2.34 -0.01; Ir -2.71 -0.02 -0.04; Ir 1.30 -0.83 2.23; Ir 1.36 -2.35 0.04; Ir -1.36 -2.37 -0.05; Ir 1.38 2.35 0.15; Ir 2.74 0.00 0.15; Ir -2.71 1.55 2.17; Ir 0.02 3.14 -2.14; Ir 2.73 -1.57 -2.14; Ir -0.08 -3.15 2.19; Ir -2.72 -1.58 -2.23; Ir 2.70 1.52 2.58; Ir 0.03 1.57 -4.35; Ir 1.39 -0.78 -4.37; Ir -1.36 -0.79 -4.40; Ir -4.06 -0.82 2.16; Ir 2.71 3.13 -2.17; Ir 4.06 0.78 -2.19; Ir 1.38 -3.92 -2.16; Ir 4.07 2.34 0.02; Ir -2.71 3.13 -2.22; Ir -1.45 3.89 2.20; Ir -4.08 2.35 -0.05; Ir -4.09 -2.34 -0.05; Ir 0.01 4.71 0.14; Ir -2.76 -3.17 2.14; Ir 4.08 -2.36 0.11; Ir -4.09 0.78 -2.22; Ir -1.35 -3.94 -2.23; Ti -1.65 0.31 4.47; Ir 2.63 -3.15 2.51; Ir 1.31 3.90 2.57; Ir 4.13 -0.83 2.52; N 0.41 -0.17 4.89; Ti 0.77 1.88 4.62; Ti 0.02 -2.24 4.60; Ti 2.50 -0.64 4.62; Ir 0.02 -3.15 -4.39; Ir -2.74 1.56 -4.41; Ir 2.71 4.69 0.04; Ir 5.42 0.01 0.01; Ir -2.72 4.70 -0.03; Ir -2.73 -4.71 -0.06; Ir 2.73 1.56 -4.45; N -1.28 2.34 4.93; N -1.99 -1.97 4.87; N 2.92 1.48 4.70; N 2.21 -2.83 4.66; Ir -1.33 3.92 -4.37; Ir -5.40 1.57 2.18; Ir 5.41 -1.57 -2.20; Ir 2.74 -3.13 -4.39; Ir 1.38 3.92 -4.40; Ir 4.08 -3.93 -2.16; Ir -4.10 3.91 2.15; Ir -2.74 -3.14 -4.41; Ir 4.10 3.91 2.19; Ir -4.10 -0.79 -4.43; Ir 4.08 -0.79 -4.46; Ir -4.11 -3.93 -2.21; N -3.72 0.63 4.89; Ti -3.34 2.76 4.44; Ti -3.99 -1.69 4.58; N 1.22 4.03 4.70; Ti -0.95 4.50 4.63; Ir 0.02 0.00 -6.54; Ti -2.32 -4.22 4.45; N 4.63 -1.08 4.65; Ir -5.46 3.13 -2.22; Ir 5.45 -3.16 2.24; Ti 3.34 3.61 4.62; Ti 0.44 -0.25 6.87; Ti 5.12 0.96 4.61; Ir -1.34 2.34 -6.53; Ti 4.31 -3.23 4.60; Ir 1.37 -2.34 -6.56; N -1.64 0.18 6.92; Ir -1.35 -2.36 -6.57; Ir 1.34 2.34 -6.63; Ir -2.72 -0.01 -6.63; N 0.83 1.92 6.85; Ir -4.10 3.91 -4.41; Ir 4.07 3.92 -4.45; N 0.10 -2.38 6.80; Ir -5.45 1.56 -4.45; Ir 2.70 -0.02 -6.72; N 2.56 -0.67 6.78; Ti -1.99 -1.96 6.83; Ti -1.27 2.37 6.87; N -2.99 4.85 4.90; Ti 2.91 1.48 6.79; Ti 2.19 -2.82 6.81; Ir 5.43 -3.14 -4.46; Ti -3.67 0.57 6.80; N -5.42 3.17 4.89; Ti 1.21 4.04 6.80; N -4.10 -1.54 6.76; Ir 0.02 -4.73 -6.53; Ir -4.06 -2.33 -6.66; Ir -4.09 2.36 -6.66; N -3.36 2.74 6.92; Ir 4.10 2.35 -6.67; N -0.89 4.47 6.81; Ir 4.06 -2.38 -6.73; Ti 4.66 -1.11 6.77; N -2.36 -4.11 6.88; N 3.32 3.59 6.78; N 5.04 1.03 6.76; Ir 2.73 -4.70 -6.58; Ir -2.71 -4.69 -6.62; Ir -5.42 0.01 -6.69; N 4.30 -3.24 6.76; Ir -1.32 0.79 -8.69; Ir 0.03 -1.57 -8.70; N 6.46 -3.73 4.85; Ti -3.00 4.93 6.83; N 0.46 -0.22 9.03; Ir 1.33 0.79 -9.06; Ti -1.63 0.19 9.08; Ti 0.83 1.88 9.01; Ti -5.43 3.14 6.80; Ti 0.08 -2.38 8.95; Ti 2.57 -0.68 8.91; Ir -0.01 3.15 -8.79; N -1.26 2.31 9.05; N -2.01 -1.98 9.00; N 2.93 1.46 8.91; Ir -2.63 -1.56 -9.08; N 2.22 -2.80 8.94; Ir 2.75 -1.58 -9.10; Ir -2.67 3.15 -8.73; Ir 1.38 -3.92 -8.73; Ir -1.31 -3.92 -8.77; N -3.73 0.60 8.97; Ir 2.73 3.16 -8.84; Ir 4.10 0.82 -8.85; Ir 5.43 -4.72 -6.65; N 1.22 4.05 8.94; Ti -4.10 -1.59 8.91; Ti -3.36 2.76 9.02; Ir -4.06 0.82 -9.13; Ti 6.42 -3.68 6.80; Ti -0.86 4.51 8.94; N 4.66 -1.10 8.90; Ti -2.37 -4.12 8.99; Ti 3.30 3.66 8.91; Ti 5.04 1.00 8.87; Ti 4.31 -3.20 8.90; Ir -4.01 -3.91 -8.82; Ir 5.51 -1.55 -8.85; N -3.00 4.88 9.01; Ir 4.12 -3.94 -9.06; N -5.45 3.18 8.96; Ir -5.41 3.20 -9.08; Ti 0.56 -0.41 11.15; N 0.12 -2.39 10.94; N -1.72 0.09 11.14; Ti -1.55 1.14 -11.13; N 0.91 1.98 11.12; N 2.59 -0.64 11.06; Ti 1.07 2.64 -11.13; Ti 3.02 1.52 11.11; N 6.41 -3.68 8.96; N -4.15 -1.53 10.84; Ti 2.28 -2.91 11.14; Ti -3.83 0.53 11.10; Ti -2.38 -3.36 -11.11; N -0.87 4.49 10.94; N 3.33 3.59 10.85; N -3.39 2.68 11.10; N 5.03 1.03 10.80; Ti 4.68 -1.03 11.10; Ti -3.30 3.65 -11.13; N 4.32 -3.19 11.03; Ti -5.50 3.09 11.10; N -5.11 5.24 11.09; Ti 6.11 -5.05 -11.12"}, "run_times": ["relaxations with the learned potential PET-MAD, which propose the guest's sites, 3 runs (108 to 184 atoms): 138 to 396 s each on 16 vCPUs (AMD EPYC).", "r²SCAN relaxation, 4 runs (108 to 109 atoms): 135 to 591 s each on 8 vCPUs (AMD EPYC).", "r²SCAN single point, with a search for lower electronic states, in the DFT code, 7 runs (108 to 184 atoms): 302 to 3,099 s each on 16 vCPUs (AMD EPYC, AMD EPYC 9755, Intel Xeon 6975P-C).", "r²SCAN single point, with a search for lower electronic states, in the DFT code, 3 runs (108 to 184 atoms): 52 to 91 s each on one H200.", "PBEsol stresses of the perfect crystal, for its lattice, in the DFT code (1 atoms): 5 s on 16 vCPUs (AMD EPYC).", "PBEsol single point, with a search for lower electronic states, in the DFT code (108 atoms): 148 s on 16 vCPUs (Intel Xeon).", "PBEsol single point, with a search for lower electronic states, in the DFT code, 3 runs (108 to 184 atoms): 21 to 39 s each on one H200.", "RPBE stresses of the perfect crystal, for its lattice, in the DFT code (1 atoms): 5 s on 16 vCPUs (AMD EPYC).", "RPBE single point, with a search for lower electronic states, in the DFT code (108 atoms): 572 s on 16 vCPUs (Intel Xeon).", "RPBE single point, with a search for lower electronic states, in the DFT code, 3 runs (108 to 184 atoms): 22 to 41 s each on one H200.", "r²SCAN relaxation, 2 runs (184 atoms): 15 to 22 s each on one H200.", "r²SCAN relaxation, 16 runs (184 atoms): 309 to 1,006 s each on 16 vCPUs (AMD EPYC, Intel Xeon, Intel Xeon 6975P-C, Intel Xeon Platinum 8488C).", "r²SCAN relaxation, 6 runs (184 to 185 atoms): 16 to 36 s each on one H100.", "r²SCAN single point, with a search for lower electronic states, in the DFT code, 3 runs (184 to 185 atoms): 68 to 104 s each on one H100.", "PBEsol single point, with a search for lower electronic states, in the DFT code, 3 runs (184 to 185 atoms): 30 to 43 s each on one H100.", "RPBE single point, with a search for lower electronic states, in the DFT code, 3 runs (184 to 185 atoms): 31 to 45 s each on one H100."]}